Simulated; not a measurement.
{"formula": "CsK2LiH4", "space_group": "Cmcm", "property": "electric field gradients and quadrupole couplings", "method": {"name": "r²SCAN", "program": "dft", "known_error": "In our tests on 74 crystals, 83 quadrupole couplings of various elements lay typically 10% from the measured ones, and within 25% four times in five, though small ones can be far off."}, "notes": ["The gradients are for atoms at rest. Vzz is the tensor's principal value of largest size. A coupling is the size of eQVzz/h, for the isotope's tabulated quadrupole moment Q (Stone, IAEA, INDC(NDS)-0833, 2021). A site's number counts its element's sites in the structure's order.", "Our tests had no ²H.", "The remaining notes are on the crystal's structure and ground state.", "The gap in r²SCAN is typically 20 to 30% too narrow, by our tests."], "caution": "Some of these results are doubtful; see the notes after them.", "values": {"sites": {"Cs": {"Vzz_1e21_V_per_m2": 5.63, "asymmetry": 0.83, "isotope": "133Cs", "quadrupole_coupling_size_MHz": 0.467, "highest_NQR_line_MHz": 0.093}, "K": {"Vzz_1e21_V_per_m2": -0.78, "asymmetry": 0.82, "isotope": "39K", "quadrupole_coupling_size_MHz": 1.14, "highest_NQR_line_MHz": 0.631}, "Li": {"Vzz_1e21_V_per_m2": -0.143, "asymmetry": 0.39, "Vzz_axis": "along c", "isotope": "7Li", "quadrupole_coupling_size_MHz": 0.138, "highest_NQR_line_MHz": 0.071}, "H1": {"Vzz_1e21_V_per_m2": -0.104, "asymmetry": 0.1, "isotope": "2H", "quadrupole_coupling_size_MHz": 0.0072, "highest_NQR_line_MHz": 0.0055}, "H2": {"Vzz_1e21_V_per_m2": -0.072, "asymmetry": 0.66, "isotope": "2H", "quadrupole_coupling_size_MHz": 0.005, "highest_NQR_line_MHz": 0.0046}, "H3": {"Vzz_1e21_V_per_m2": 0.193, "asymmetry": 0.17, "isotope": "2H", "quadrupole_coupling_size_MHz": 0.013, "highest_NQR_line_MHz": 0.011}}}, "structure": {"cell": {"a": 3.911, "b": 13.393, "c": 13.218}, "sites": [["Cs", "4c", 0, 0.0966, 0.25], ["K", "8f", 0, 0.3649, 0.0459], ["Li", "4c", 0, 0.8171, 0.25], ["H", "4a", 0, 0, 0], ["H", "4c", 0, 0.3904, 0.25], ["H", "8f", 0, 0.2596, 0.6318]], "relaxed_in": "r²SCAN", "starting_structure": "a calculated one from the Alexandria database"}, "ground_state": {"method": "r²SCAN", "program": "dft", "energy_above_hull_meV_per_atom": 28, "magnetic_order": "none"}, "notes_on_the_results": {"notes": ["Where the asymmetry is near 1, Vzz's sign and axis say little."]}, "run_times": {"this_property": ["r²SCAN single point with electric field gradients (16 atoms, 180 k-points): 8 s on 16 vCPUs (Intel Xeon)."]}}